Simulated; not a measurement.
{"formula": "LaPdZn4", "space_group": "Pmma", "property": "Bader charges", "method": {"name": "r²SCAN, with Bader's analysis of the density", "program": "our DFT code", "known_error": "In our tests on over 100 crystals, our DFT code's and VASP's mean charges of an element differed by 0.01 e in the median, and by about 0.3 e at most, in perchlorates, where our DFT code's match a calculation with all the electrons."}, "notes": ["Sites are numbered by element in the order of the structure's list, and are given only where an element's atoms differ by 0.05 e or more.", "A Bader charge is not an oxidation state: in a salt it's usually smaller, and in an alloy it also counts how the atoms share the space.", "Our own script averages the atoms' charges, and gives any maximum of the density on a bond between two like atoms of a non-metal or metalloid to those atoms.", "Electrons between the atoms, as in an electride, count as an atom's unless the density has a maximum there."], "values": {"mean_charges_e": {"La": 1.4, "Pd": -0.93, "Zn": -0.12}, "charges_of_unlike_sites_e": {"Zn1": 0.09, "Zn2": -0.12, "Zn3": -0.22}, "mean_basin_volumes_Å3": {"La": 23.5, "Pd": 20.1, "Zn": 17.2}}, "structure": {"cell": {"a": 7.873, "b": 4.097, "c": 6.979}, "sites": [["La", "2e", 0.25, 0, 0.3896], ["Pd", "2e", 0.25, 0, 0.792], ["Zn", "2a", 0, 0, 0], ["Zn", "2f", 0.25, 0.5, 0.0465], ["Zn", "4j", 0.0459, 0.5, 0.7266]], "relaxed_in": "r²SCAN", "starting_structure": "a calculated one from the Alexandria database"}, "ground_state": {"method": "r²SCAN", "program": "our DFT code", "energy_above_hull_meV_per_atom": 84, "magnetic_order": "none"}, "run_times": {"this_property": ["Our DFT code, r²SCAN single point with Bader charges (12 atoms, 400 k-points): 27 s on 16 vCPUs (Intel Xeon)."]}}